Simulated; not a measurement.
{"formula": "MnCr3(PO4)6", "space_group": "P1", "property": "band gap", "method": {"name": "HSE06, without phonons or spin–orbit coupling", "program": "dft", "known_error": "In our tests on 44 magnetic insulators of 3d metals, HSE06 missed the measured gap, mostly an edge of absorption, by 0.7 eV on average, and was usually too wide."}, "notes": ["HSE06's band edges were sought on its k-mesh, at points where the ground state's bands lie at or near their edges, and where its own levels pointed to a narrower gap. So a place that symmetry doesn't fix is usually taken from those bands, and is only rough.", "HSE06 can hold up moments and open a false gap in a compound that is really a metal, as many with one d electron or a mixed valence are.", "Coordinates of k are in the reciprocal axes of the conventional cell.", "The remaining notes are on the crystal's structure and ground state.", "r²SCAN+U can choose the wrong magnetic order, or give one to a crystal that really has none.", "With a U, an order of the d orbitals can distort a crystal far more than it really does."], "caution": "The crystal's structure or ground state is in some doubt; see the notes after the results.", "structure": {"cell": {"a": 8.146, "b": 8.161, "c": 8.529, "alpha": 118.24, "beta": 90.29, "gamma": 119.82}, "sites": [["Mn", "1a", 0, 0, 0], ["Cr", "1a", 0.2133, 0.4328, 0.6466], ["Cr", "1a", 0.4924, 0.9855, 0.4815], ["Cr", "1a", 0.7077, 0.4198, 0.1285], ["P", "1a", 0.105, 0.4874, 0.306], ["P", "1a", 0.3211, 0.2076, 0.8128], ["P", "1a", 0.3801, 0.2056, 0.3112], ["P", "1a", 0.6044, 0.9268, 0.8165], ["P", "1a", 0.82, 0.9284, 0.3096], ["P", "1a", 0.8859, 0.4938, 0.8172], ["O", "1a", 0.0919, 0.5456, 0.7903], ["O", "1a", 0.1298, 0.3134, 0.1479], ["O", "1a", 0.1634, 0.5175, 0.4926], ["O", "1a", 0.1742, 0.0368, 0.8545], ["O", "1a", 0.1802, 0.0166, 0.1541], ["O", "1a", 0.245, 0.3375, 0.7961], ["O", "1a", 0.2507, 0.7111, 0.3258], ["O", "1a", 0.3452, 0.076, 0.625], ["O", "1a", 0.3487, 0.3335, 0.4964], ["O", "1a", 0.4584, 0.7028, 0.7982], ["O", "1a", 0.4613, 0.0825, 0.3359], ["O", "1a", 0.5283, 0.3888, 0.9639], ["O", "1a", 0.5308, 0.3776, 0.2732], ["O", "1a", 0.5421, 0.8995, 0.6291], ["O", "1a", 0.5789, 0.1007, 0.9711], ["O", "1a", 0.6123, 0.8701, 0.3248], ["O", "1a", 0.7291, 0.2756, 0.6353], ["O", "1a", 0.8147, 0.9829, 0.8449], ["O", "1a", 0.8318, 0.9621, 0.1467], ["O", "1a", 0.8346, 0.7364, 0.2773], ["O", "1a", 0.8682, 0.6812, 0.8431], ["O", "1a", 0.8827, 0.4647, 0.9804], ["O", "1a", 0.8918, 0.4261, 0.2678], ["O", "1a", 0.9768, 0.1424, 0.4951]], "relaxed_in": "r²SCAN+U (U = 1.7 eV on Mn and 1 eV on Cr)", "starting_structure": "a calculated one from the Materials Project"}, "values": {"band_gap_eV": 1.12, "gap_type": "direct", "valence_top_at": "near k = (0.21, −0.61, 0.24)", "conduction_bottom_at": "near k = (0.21, −0.61, 0.24)", "least_direct_gap_eV": 1.12, "sizes_of_the_largest_moments_within_atomic_spheres_μB": {"Mn": 2.6, "Cr": 1.7, "O": 0.1}}, "ground_state": {"method": "r²SCAN+U", "program": "dft", "energy_above_hull_meV_per_atom": 73, "band_gap_eV": 0.16, "magnetic_order": "ferromagnetic"}, "notes_on_the_results": {"notes": ["Both edges belong to the majority spin.", "The valence bands are as high at a point near k = (0.1, −0.61, 0.36), to within 0.01 eV.", "The conduction bands are as low at a point near k = (0.16, −0.63, 0.16), to within 0.01 eV.", "The remaining notes are on the crystal's structure and ground state.", "The crystal's relaxation began in space group R3 with 34 atoms in the primitive cell, and didn't keep that symmetry."]}, "run_times": {"this_property": ["HSE06 single point with band energies, 3 runs (34 atoms, 3×3×3 k-mesh, spin-polarised): from 4.2 min (bands at 14 k-points) to 4.5 min (bands at 13 k-points) on 16 vCPUs (AMD EPYC), summing to 13 min."]}}